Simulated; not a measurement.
{"formula": "Ag2GaBO4", "space_group": "I-4", "property": "point defect", "of": {"defect": "interstitial O"}, "method": {"name": "r²SCAN supercell at one k-point, searched from several starting structures in PBEsol, corrected for its size, and set against HSE06's band edges", "program": "VASP 6.6.1, with our DFT code for the band edges and the permittivity, our DFT code for the search for higher spins, and pydefect 0.10.1 for the correction", "known_error": "This sort of defect wasn't checked systematically, but donors' levels deeper than 0.1 eV were 0.4 eV from measured ones on average, and anion vacancies' 0.6 eV; formation energies were 0.5 eV off for Schottky and Frenkel pairs, nearly all in halides, and a like calculation of neutral oxygen vacancies was 0.8 eV off."}, "notes": ["Charges from 0 to −2 were calculated, in a supercell of 64 atoms whose images lie 9.8 Å apart. There, at one mean-value k-point, away from Γ, VASP relaxed ten defect structures with PBEsol, and then, with r²SCAN, the best at each charge that the defect held. A relaxation stops, often at its first step in the second functional, once it is predicted to gain under 4 meV more in the first or 8 meV in the second, and that gain is counted. One that runs out of steps may have up to 50 meV left. The size correction (after Kumagai and Oba) uses a static permittivity of 10.7 to 11.7 by axis.", "The remaining notes are on the crystal's structure and ground state.", "r²SCAN puts Cu's and Ag's filled d levels too high, so such a compound's gap is typically 0.8 to 1.5 eV too narrow, and can close."], "caution": "Some of these results are doubtful; see the notes after them.", "values": {"host_band_gap_eV": 2.07, "stable_charges": null, "transition_levels": [{"charges": "0/-1", "above_valence_band_eV": null, "below_conduction_band_eV": null}], "formation_energy_with_fermi_level_at_valence_band_top_eV": {"0": null, "-1": 3.69, "-2": 6.05}, "formation_energy_with_fermi_level_in_mid_gap_eV": null, "growth_for_these_energies": {"chemical_potentials_from_elements_at_0_K_eV": {"O": -0.35}, "in_equilibrium_with": ["the phases into which the crystal would decompose, in its place", "solid Ag₃B₅O₉ from the Materials Project", "solid Ag₃O from the Materials Project", "solid AgBO₂ from the Materials Project"]}, "unpaired_electrons": {"0": null, "-1": 1}}, "structure": {"cell": {"a": 4.894, "c": 7.507}, "sites": [["Ag", "2a", 0, 0, 0], ["Ag", "2c", 0, 0.5, 0.25], ["Ga", "2b", 0, 0, 0.5], ["B", "2d", 0, 0.5, 0.75], ["O", "8g", 0.1277, 0.2842, 0.6385]], "relaxed_in": "r²SCAN", "starting_structure": "a calculated one from the Alexandria database"}, "ground_state": {"method": "r²SCAN", "program": "our DFT code", "energy_above_hull_meV_per_atom": 77, "magnetic_order": "none"}, "notes_on_the_results": {"notes": ["Aligned by the mean electrostatic potential, HSE06's valence-band top lies 0.89 eV below r²SCAN's, and its conduction-band bottom 0.32 eV above r²SCAN's, whose gap is 0.87 eV with the supercell's settings. Unless it is said below, a deep level stays put while those edges move, so its depth changes by that edge's shift.", "At a charge of −1, with one unpaired electron and 65% of the atoms' spin on one O and one Ag, it has 1 Ga at 1.94 Å and 2 Ag at 1.97 to 2.05 Å. At a charge of 0, with two unpaired electrons and 49% of the atoms' spin on one O and one Ag, it has 2 Ag at 1.99 to 2.07 Å, 1 Ga at 2.05 Å and 1 O at 2.38 Å.", "By these energies the crystal can't form from O₂ at 1000 K and 1 bar (−1.10 eV for O), so, of the growths that its competing phases allow, the one that needs the least of that gas is taken, whether or not it is the best. These energies put the crystal 77 meV per atom above its competing phases of other formulas, so it is taken as level with them, which narrows the chemical potentials' range or fixes them. From its element at 0 K, whatever else that would form, it costs 0.35 eV less.", "Where a closed shell's last filled and first empty orbitals lay close in energy and were at least partly localised, our DFT code relaxed it in r²SCAN both without spin and as a triplet. For the charge of 0, where they lay 0.34 eV apart, the triplet was then relaxed in VASP too, and there it lies 0.03 eV lower than the closed shell, and so takes its place. So the spin at 0 is unsure in r²SCAN. No state with opposed spins and no net moment was sought.", "The following capture's numbers are only for information, and aren't settled, since the energy of one of its two charges isn't. At a charge of −1 the defect can capture a hole from the valence-band top, which frees 1.40 eV. The energy that the atoms then give to phonons is uncertain, since before they move the captured carrier may lie partly in a band, so it isn't given, and nor is what follows from it. Any error in HSE06's gap passes into these energies. The hole is taken from its band's edge, though by this method it first traps itself in this crystal, by 0.61 eV, which would lower the zero-phonon line by as much.", "No run was made at a positive charge, since the search stops where PBEsol shows no level of the defect's own for more holes, so such a state isn't ruled out.", "This method gives each carrier all of its band edge's move from r²SCAN to HSE06, or none of it, though a carrier may really take a part. Carriers that several atoms near the defect share are given none, which may leave the calculated state too low at a charge of 0. So the energy at a charge of 0 turns on that, and isn't settled. That leaves the list of stable charges, the formation energy in mid-gap and the level (0/−1) unsettled.", "These numbers aren't settled, and are only for information. The charges that came out stable are 0 and −1. With the Fermi level at the valence-band top, the formation energy came out at 2.29 eV at a charge of 0. Counted from the valence-band top, the runs put the level (0/−1) at 1.40 eV. In mid-gap the formation energy came out at 2.29 eV.", "No growth is in equilibrium with so unstable a crystal. Its own atoms' chemical potentials are on average 0.08 eV higher than those that are used, and one element's may be many times that, which would shift the formation energies, but not the levels.", "Each charge's spin was chosen at a k-point that splits degenerate levels, and in PBEsol unless another came close there or a triplet was run as above, so a higher one may be the true one. Only its likeliest places were calculated, so a lower one may have been missed. Only the nearest neighbours are listed, so longer bonds may be left out."]}, "run_times": {"this_property": ["Our DFT code, r²SCAN single point (8 atoms, 5×5×5 k-mesh): 5 s on 4 vCPUs (Intel Xeon 6975P-C).", "Our DFT code, HSE06 single point with band energies (8 atoms, 6×6×6 k-mesh, bands at 2 k-points): 30 s on 16 vCPUs (AMD EPYC).", "Our DFT code, r²SCAN single point with band energies (8 atoms, 6×6×6 k-mesh, bands at 4 k-points): 11 s on 4 vCPUs (Intel Xeon Platinum 8175M).", "Our DFT code, r²SCAN DFPT Γ-point phonons, permittivity and Born charges with their ground state (8 atoms, 245 k-points, further k-points of its own for the field's response): 1.9 min on 4 vCPUs (Intel Xeon 6975P-C).", "pydefect, finite-size charge corrections, 14 runs: 2 to 4 s each on 4 vCPUs, summing to 30 s.", "Our DFT code, r²SCAN relaxation of a supercell's atoms, to compare its spins, 2 runs (65 atoms, 1 k-point): 88 s (2 steps) and 7.2 min (spin-polarised, 6 steps) on 4 vCPUs (Intel Xeon).", "Its runs, timed or not, include those on the perfect crystal, and any on an element, but not those behind its hull of competing phases."]}}